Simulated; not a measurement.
{"formula": "La6Ir3Te", "space_group": "P2_1/m", "property": "orbital make-up of the electronic states", "method": {"name": "r²SCAN, with Löwdin's projections of the states", "program": "our DFT code", "known_error": "In our tests on 61 crystals, our DFT code and VASP agreed within 0.05 eV on a centre and 1 point on a share nine times in ten, but another choice of orbitals often changes a share by 10 to 60% of itself, and typically moves a centre by 0.1 eV, or by 0.3 for an early metal's d and 0.7 for a metal's p."}, "notes": ["Our DFT code projects the states on free atoms' orbitals, made orthogonal by Löwdin's method, and our own script averages over energy, so counts and shares are approximate.", "A shell's centre is the mean energy of the middle 80% of its filled states, over all its element's atoms, and its marks are the means around their 10% and 90% points. Its count includes its share of the bonds, so a formally empty shell has one too.", "Energies are from the Fermi level, and states are counted down to −12 eV, or −17 for La 5d, Te 5s and Te 5p. A shell may have gaps between its marks, so its centre is a mean and needn't be a level. Weight in a distant band can pull a mark far out, and the centre too.", "Densities of states are of both spins, and are converged to about 5%, except beside narrow peaks and in dips. Those at the Fermi level are averaged over about 0.1 eV, so beside a steep edge they take in its tail.", "The rest of the states lies in shells that aren't named, such as most elements' outer s, or in no orbital, as between the atoms. Most metals' empty p shells aren't projected on, so their neighbours' counts and shares take in part of that weight.", "The d shell of La is wide enough to take in part of the neighbours' states, so its weight in the filled states and at the Fermi level can be too high.", "The f shell of La is empty in the free atom, so its count is mixed in from other states, and its weight in the filled states and at the Fermi level depends much on the projection.", "These states are calculated without spin–orbit coupling, which would split Ir 5d and Te 5p."], "values": {"filled_shells": {"La 5d": {"electrons_per_atom": 2.1, "centre_eV": -2.35, "lower_mark_eV": -3.8, "upper_mark_eV": -0.3}, "La 4f": {"electrons_per_atom": 0.2, "centre_eV": -2.39, "lower_mark_eV": -3.4, "upper_mark_eV": -0.4}, "Ir 5d": {"electrons_per_atom": 8.0, "centre_eV": -2.76, "lower_mark_eV": -3.4, "upper_mark_eV": -2.3}, "Te 5s": {"electrons_per_atom": 1.7, "centre_eV": -11.83, "lower_mark_eV": -11.9, "upper_mark_eV": -11.6}, "Te 5p": {"electrons_per_atom": 4.5, "centre_eV": -3.53, "lower_mark_eV": -4.4, "upper_mark_eV": -2.3}}, "states_at_the_fermi_level_per_eV_per_atom": 0.64, "mean_states_per_eV_per_atom_in_ranges_from_the_fermi_level": {"−1.5 to 0 eV": 0.47, "−0.3 to 0 eV": 0.63, "0 to 0.3 eV": 0.74, "0 to 1.5 eV": 1.11}, "shares_at_the_fermi_level_percent": {"La 5d": 67, "La 4f": 6, "Ir 5d": 5, "Te 5p": 1, "the rest": 20}, "states_at_the_fermi_level_per_eV_per_atom_of_its_element": {"La 5d": 0.72, "La 4f": 0.068, "Ir 5d": 0.099, "Te 5s": 0.015, "Te 5p": 0.078}}, "structure": {"cell": {"a": 12.231, "b": 4.295, "c": 12.356, "beta": 108.06}, "sites": [["La", "2e", 0.0368, 0.25, 0.4031], ["La", "2e", 0.1097, 0.25, 0.9583], ["La", "2e", 0.3526, 0.25, 0.5546], ["La", "2e", 0.5756, 0.25, 0.9105], ["La", "2e", 0.7446, 0.25, 0.2214], ["La", "2e", 0.8042, 0.25, 0.7387], ["Ir", "2e", 0.0277, 0.25, 0.1687], ["Ir", "2e", 0.3426, 0.25, 0.9223], ["Ir", "2e", 0.8133, 0.25, 0.4965], ["Te", "2e", 0.4314, 0.25, 0.3164]], "relaxed_in": "r²SCAN", "starting_structure": "a calculated one from the Alexandria database"}, "ground_state": {"method": "r²SCAN", "program": "our DFT code", "energy_above_hull_meV_per_atom": 0, "magnetic_order": "none"}, "notes_on_the_results": {"notes": ["Within 1.5 eV of the Fermi level the density of states, per eV and atom and averaged over about 0.1 eV, is highest (1.49) at the upper end of that range. Within 1.5 eV of the Fermi level it is lowest (0.029) at the lower end of that range."]}, "run_times": {"this_property": ["Our DFT code, r²SCAN single point with density of states (20 atoms, 72 k-points, 540-point k-mesh for the density of states): 2.3 min on 16 vCPUs (AMD EPYC)."]}}